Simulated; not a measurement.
{"formula": "Na2In2IrO6", "space_group": "C2/m", "property": "band gap", "method": {"name": "HSE06, without phonons or spin–orbit coupling", "program": "The DFT code (and the DFT code for the ground state's spin–orbit coupling)", "known_error": "In our one test on a magnet of a 4d or 5d metal HSE06's gap was about 2 eV wider than the measured one, and in 44 magnetic insulators of 3d metals it missed by 0.7 eV on average."}, "notes": ["The least direct gap is taken within one spin.", "HSE06 with spin–orbit coupling isn't set up here for magnets.", "Spin–orbit coupling, which is left out, may change this gap.", "An atomic sphere holds only a third to three quarters of a 4d or 5d ion's spin.", "Coordinates of k are in the reciprocal axes of the conventional cell.", "The remaining notes are on the crystal's structure and ground state.", "The ground state's two gaps alone don't show whether spin–orbit coupling has inverted the bands.", "The magnetic orders were compared without spin–orbit coupling, which is strong on Ir, and can change which is lowest.", "r²SCAN can choose the wrong magnetic order, or give one to a crystal that really has none."], "caution": "Some of these results are doubtful; see the notes after them.", "values": {"band_gap_eV": 1.22, "gap_type": "indirect", "valence_top_at": "zone-boundary point k = (0, 1, 0)", "conduction_bottom_at": "Γ", "least_direct_gap_eV": 1.5, "least_direct_gap_at": "Γ", "band_gap_with_spin_orbit_eV": null, "sizes_of_the_largest_moments_within_atomic_spheres_μB": {"Ir": 0.55}}, "structure": {"cell": {"a": 5.622, "b": 9.478, "c": 5.701, "beta": 108.08}, "sites": [["Na", "4g", 0, 0.1612, 0], ["In", "4h", 0, 0.3376, 0.5], ["Ir", "2c", 0, 0, 0.5], ["O", "4i", 0.2451, 0, 0.2986], ["O", "8j", 0.2158, 0.1572, 0.6961]], "relaxed_in": "r²SCAN", "starting_structure": "a calculated one from the Alexandria database"}, "ground_state": {"method": "r²SCAN", "program": "The DFT code, and the DFT code for spin–orbit coupling, in r²SCAN's locally collinear form", "energy_above_hull_meV_per_atom": 74, "band_gap_eV": 0.07, "band_gap_with_spin_orbit_eV": 0.38, "magnetic_order": "ferromagnetic", "kind_of_order_is_decided_in_this_method": false}, "notes_on_the_results": {"notes": ["Both edges belong to the minority spin.", "HSE06 can hold up moments and open a false gap in a compound of a 4d or 5d metal that is really a metal, as many ruthenates and molybdates are.", "The remaining notes are on the crystal's structure and ground state.", "The magnetic order is undecided, since the lowest states are too close to rank with confidence.", "Spin–orbit coupling takes the ground state's largest spin moment from 0.51 to 0.14 μB.", "The two runs' gaps are 0.38 eV with the coupling and 0.10 eV without it. The gap with the coupling is given as it stands, so its difference from the ground state's own gap includes the change of PAW data. The spins' common axis was held where it started, and another may be lower in energy.", "With spin–orbit coupling, Ir's spin density can point many ways within each atom, and r²SCAN has no unique form for that. The run with it takes the locally collinear form, which follows the spin's direction at each point. The gap and Ir's spin can depend strongly on that choice, and on the code. The projected form, which is the DFT code's default and takes only the spin along one axis, tends to give narrower gaps, and the multicollinear form wider ones. None is known to be the most accurate."]}, "run_times": {"this_property": ["HSE06 single point with band energies, 2 runs (11 atoms, 63 k-points, spin-polarised): 42 s (bands at 11 k-points) and 46 s (bands at 5 k-points) on 16 vCPUs (Intel Xeon)."]}}